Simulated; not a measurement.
{"formula": "Sr2IrIn8", "space_group": "P4/mmm", "property": "optical response and colour of a metal", "method": {"name": "r²SCAN", "program": "dft", "known_error": "In our tests on 21 metals, its reflectance near 633 nm missed the measured one by 4 percentage points in the median, but by 19 to 28 in copper, TiN and AuAl₂, and in an earlier test by 38 in VN."}, "notes": ["The spectrum is that of independent particles, without local fields or spin–orbit coupling. The free electrons' damping isn't calculated, but taken as 0.1 eV. The transitions between bands are smeared by 0.1 eV, and their lifetimes, which would smooth peaks and dips, are left out.", "A reflectance is a flat surface's at normal incidence, and the colour is that of its mirror reflection in daylight. They and ε are means over polarisations. The film is free-standing and has that mean ε, and the sunlight is AM1.5G. The sphere is far smaller than the wavelength, and a value for a range is a mean over photon energy.", "The lowest plasmon is taken as the first energy at which ε₁ rises through zero with an ε₂ under 2, or under 5 if that zero is sharp. The strongest peak of energy loss can lie far higher. Over 8 eV ε₁ often grazes zero, so the plasmon can be many eV wide, and another zero could have counted. Its energy hasn't been tested against measurement."], "values": {"unscreened_plasma_energy_of_free_electrons_eV": 4.52, "least_unscreened_plasma_energy_over_polarisations_eV": 3.4, "polarisation_of_plasmon_and_onset": "across c", "lowest_plasmon_eV": 11.53, "interband_onset_eV": null, "reflectance_percent": {"450 nm": 68, "550 nm": 74, "633 nm": 73, "650 nm": 73}, "permittivity_at_633_nm": {"ε1": -19, "ε2": 24}, "interband_ε2": {"0.5 eV": 84, "0.75 eV": 71, "1 eV": 57, "1.25 eV": 42, "1.5 eV": 36, "2 eV": 22, "3 eV": 7.1, "5 eV": 4.9}, "plasmonic_quality_−ε1/ε2_at_633_nm": 0.8, "colour_CIELAB": {"L*": 89, "a*": -2, "b*": 4, "C*": 5}, "sunlight_absorbed_by_an_opaque_piece_percent": 28, "daylight_through_a_10_nm_film_percent": 22, "width_of_hyperbolic_range_eV": 0.0, "absorption_of_a_small_sphere_in_water_um2_per_um3": {"400 to 700 nm": 17, "700 to 1350 nm": 3.2}, "mean_interband_ε2_from_800_to_2500_nm": 56}, "structure": {"cell": {"a": 4.753, "c": 12.507}, "sites": [["Sr", "2g", 0, 0, 0.3043], ["Ir", "1a", 0, 0, 0], ["In", "2e", 0, 0.5, 0.5], ["In", "2h", 0.5, 0.5, 0.3006], ["In", "4i", 0, 0.5, 0.1173]], "relaxed_in": "r²SCAN", "starting_structure": "a calculated one from the Alexandria database"}, "ground_state": {"method": "r²SCAN", "program": "dft", "energy_above_hull_meV_per_atom": 57, "magnetic_order": "none"}, "notes_on_the_results": {"notes": ["The free electrons' plasma energy is 4.52 eV (5.0 across c and 3.4 along c). The plasmon is given for light polarised across c, where the crystal conducts best. With the transitions between bands, the lowest plasmon lies at 11.53 eV, where that polarisation's ε₁ rises through zero and ε₂, with the free electrons' part, is 0.44.", "For light polarised across c, the ε₂ of the transitions between bands is already over 1 at 0.3 eV, the lowest energy that is looked at, so no onset is given. A clear window, in which it stays under 1 just above the plasmon, is looked for only where the plasmon lies under 5 eV.", "At 633 nm, depending on the polarisation, it reflects 71% across c and 77% along c, a contrast of 5 points by the unrounded values.", "The absorption of a small sphere of it in water has no strong, clear peak between 0.5 and 5 eV, but rises to 98 μm² per μm³ by 5 eV. The sphere's plasmon needs ε₁ near −3.5 and a small ε₂.", "From 0.32 eV to 0.92 eV, ε₁ is negative for one polarisation and positive for another. But to count as hyperbolic it has to be larger in size than ε₂ in both, and no such range is 0.05 eV wide. Within that stretch it comes nearest at 0.42 eV, where ε is −91 + 112i across c and 14 + 123i along c."]}, "run_times": {"this_property": ["r²SCAN single point with independent-particle optics (11 atoms, 256 k-points, 128-point k-mesh for the optics, 167 bands, k·p interpolation between the k-points): 2.0 min on 4 vCPUs (AMD EPYC)."]}}